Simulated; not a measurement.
{"material": "amorphous Sn₇₂Hf₂₈ oxide", "family": "amorphous oxide semiconductors", "design": {"base": "Sn", "second": "Hf", "second_percent": 28, "third": null, "third_percent": 0, "fourth": null, "fourth_percent": 0}, "nominal_atomic_percent": {"Hf": 9.33, "O": 66.67, "Sn": 24.0}, "method": "One cell of this glass, which learned potentials quenched from the melt and DFT then relaxed. One cell's values scatter about the glass's. Springs kept the hot anions from pairing. So fast a quench leaves more disorder than a real glass has, and the composition may really crystallise or unmix. VASP then calculated the cells in r²SCAN+rVV10 at one k-point, without spin. A cell counts as relaxed if no force is over 0.15 eV/Å. A learned potential proposes how the ions follow a strain or a field, and directions in which it slides are pinned. That can leave one cell's modulus a fifth too high. The moduli are Voigt's averages, an upper bound. Neighbours are counted within 1.32 times the cation's usual distance to its three nearest anions, and their means are over the cations. The mean bond length averages each kind of bond's median. The formation energy is from the elements' crystals and molecules, whose runs had their own cutoff and k-meshes, with no correction. The electrons' responses are plain r²SCAN's. The spectrum is of independent electrons on a finer mesh, with the empty bands raised by HSE06's shift. Tauc's line is fitted where α is 30,000 to 200,000 per cm, and no gap is given where it ends well below the cells' lowest transitions. The index is at 633 nm, from ε∞ in a finite field, with that spectrum's dispersion.", "check_against_measurements": {"summary": "Against measurements on dense films and bulk glasses of oxides and oxynitrides, this method's mean error, and its root-mean-square error in a change, were: density 1% low and 5% (45 cases); Young's modulus 18% low and 21% (29 cases); index 1% high and 3% (34 cases); dielectric constant κ 3% low and 37% (76 cases); Tauc gap 13% low and 23% (31 cases, and 1 with no value). Over amorphous materials of all sorts, they were 1% high and 2% for 50 bond lengths, and 1% high and 13% for 53 coordination numbers. No formation energy or thermal conductivity was compared.", "properties": {"density": {"bar": "met", "least_change_taken_as_resolved": "12%"}, "Young's modulus": {"bar": "missed, with an error in a change of 21% (23% among films), against a bar of 11% and 64% for predicting no change", "least_change_taken_as_resolved": "26%"}, "refractive index": {"bar": "missed, with an error in a change of 4.1% among films, against a bar of 3.5% and 19% for predicting no change", "least_change_taken_as_resolved": "7%"}, "dielectric constant κ": {"bar": "missed, with an error in a change of 37% (45% among films), against a bar of 15% and 90% for predicting no change", "least_change_taken_as_resolved": "57%"}, "mean bond length": {"bar": "missed, with an error in a change of 2.7% among films, against a bar of 2% and 22% for predicting no change", "least_change_taken_as_resolved": "4%"}, "mean coordination number": {"bar": "missed, with an error in a change of 13% (15% among films), against a bar of 10% and 69% for predicting no change", "least_change_taken_as_resolved": "17%"}}}, "atoms_in_the_cell": {"Hf": 9, "O": 66, "Sn": 24}, "density_g_per_cm3": 7.232, "youngs_modulus_gpa": 135.273, "mean_coordination": 5.879, "mean_bond_length_angstrom": 2.077, "formation_energy_ev_per_atom": -2.268, "bulk_modulus_gpa": 120.117, "shear_modulus_gpa": 51.54, "failures": [], "structure_from_the_learned_potential": {"cubic_cell_side_angstrom": 10.846, "positions_angstrom": {"Hf": [[4.689, 7.513, 2.142], [9.754, 8.652, 3.515], [7.505, 0.243, 5.278], [6.891, 10.027, 1.89], [7.555, 6.852, 8.057], [9.226, 5.163, 4.232], [1.188, 6.182, 1.699], [10.204, 10.675, 0.86], [6.899, 7.91, 5.069]], "O": [[4.276, 7.316, 0.088], [2.51, 2.978, 5.66], [0.017, 2.297, 7.303], [8.283, 8.389, 6.926], [1.379, 0.573, 1.168], [6.18, 2.986, 1.567], [0.552, 2.519, 3.537], [8.08, 0.749, 7.304], [7.65, 3.995, 3.664], [8.364, 0.648, 1.55], [6.281, 1.831, 5.752], [8.891, 9.07, 1.468], [2.607, 5.702, 5.176], [5.48, 7.278, 3.937], [3.227, 8.984, 8.351], [8.3, 3.999, 6.305], [1.974, 0.586, 8.905], [3.859, 7.629, 6.242], [6.555, 5.02, 8.451], [6.042, 9.669, 5.7], [8.633, 0.134, 9.857], [7.159, 5.653, 0.035], [4.553, 3.651, 3.783], [8.873, 1.538, 4.339], [5.455, 10.083, 8.247], [8.783, 3.448, 1.456], [3.995, 4.448, 10.719], [9.364, 5.986, 7.878], [6.307, 6.53, 6.422], [3.083, 9.566, 4.881], [6.048, 7.597, 9.163], [10.648, 10.401, 2.91], [9.539, 10.127, 5.275], [4.768, 9.621, 2.195], [0.662, 7.938, 8.051], [4.912, 3.862, 6.43], [6.501, 0.678, 3.401], [3.84, 0.894, 6.595], [8.803, 7.044, 4.736], [10.759, 4.613, 5.519], [10.695, 10.294, 8.09], [7.736, 9.305, 3.741], [2.53, 2.922, 8.77], [2.411, 4.571, 2.401], [2.665, 7.331, 2.741], [3.408, 1.186, 3.477], [10.033, 5.692, 0.226], [1.174, 3.744, 0.119], [1.598, 6.484, 10.502], [0.211, 9.197, 10.662], [3.128, 9.904, 10.842], [9.143, 3.238, 9.004], [0.415, 8.144, 5.064], [3.802, 5.761, 8.429], [6.582, 8.039, 1.378], [6.254, 2.268, 8.872], [10.635, 1.587, 10.406], [0.074, 5.183, 3.123], [8.383, 6.191, 2.422], [1.137, 0.343, 5.888], [8.84, 7.667, 9.674], [3.618, 1.913, 0.795], [5.185, 5.507, 1.912], [0.01, 7.62, 2.26], [0.681, 5.011, 8.484], [6.082, 10.354, 10.774]], "Sn": [[9.706, 1.143, 8.509], [1.536, 9.512, 9.26], [10.65, 6.688, 9.362], [10.036, 4.169, 7.331], [9.989, 3.624, 10.793], [3.299, 0.122, 1.84], [2.007, 1.674, 7.13], [4.18, 9.706, 6.586], [4.342, 5.734, 6.454], [8.357, 7.255, 0.707], [1.549, 4.1, 4.247], [5.318, 5.797, 9.937], [7.057, 4.787, 1.853], [10.248, 8.918, 6.723], [6.819, 0.418, 9.072], [2.401, 7.727, 4.766], [7.74, 2.136, 2.729], [4.167, 3.636, 1.844], [10.82, 0.889, 4.428], [6.662, 3.309, 7.253], [2.383, 4.8, 9.503], [4.709, 9.035, 9.877], [1.933, 1.853, 10.492], [4.368, 2.137, 4.997]]}}, "structure_relaxed_by_dft": {"cubic_cell_side_angstrom": 10.816, "positions_angstrom": {"Hf": [[4.677, 7.483, 2.134], [9.728, 8.623, 3.508], [7.489, 0.238, 5.265], [6.867, 10.008, 1.887], [7.529, 6.834, 8.049], [9.188, 5.147, 4.236], [1.187, 6.164, 1.688], [10.169, 10.645, 0.853], [6.874, 7.878, 5.042]], "O": [[4.244, 7.288, 0.09], [2.5, 2.976, 5.637], [0.02, 2.286, 7.275], [8.239, 8.367, 6.896], [1.364, 0.569, 1.162], [6.162, 2.967, 1.542], [0.543, 2.512, 3.519], [8.053, 0.754, 7.287], [7.612, 3.981, 3.662], [8.35, 0.655, 1.556], [6.269, 1.825, 5.739], [8.852, 9.057, 1.465], [2.605, 5.69, 5.16], [5.435, 7.22, 3.942], [3.217, 8.953, 8.328], [8.28, 4.002, 6.27], [1.958, 0.577, 8.882], [3.844, 7.626, 6.24], [6.538, 4.998, 8.436], [6.019, 9.636, 5.67], [8.609, 0.124, 9.84], [7.15, 5.639, 0.033], [4.582, 3.662, 3.772], [8.849, 1.535, 4.33], [5.445, 10.05, 8.222], [8.768, 3.442, 1.454], [3.982, 4.427, 10.689], [9.337, 5.97, 7.863], [6.286, 6.512, 6.41], [3.086, 9.546, 4.825], [6.032, 7.588, 9.156], [10.621, 10.368, 2.902], [9.51, 10.1, 5.269], [4.754, 9.592, 2.202], [0.67, 7.905, 8.007], [4.895, 3.854, 6.418], [6.472, 0.679, 3.394], [3.832, 0.889, 6.579], [8.789, 7.03, 4.735], [10.734, 4.607, 5.501], [10.651, 10.248, 8.07], [7.717, 9.282, 3.733], [2.53, 2.917, 8.74], [2.407, 4.549, 2.393], [2.653, 7.316, 2.722], [3.411, 1.227, 3.448], [10.009, 5.672, 0.226], [1.176, 3.736, 0.125], [1.597, 6.485, 10.461], [0.204, 9.153, 10.628], [3.118, 9.866, 0.008], [9.108, 3.23, 8.972], [0.419, 8.124, 5.048], [3.801, 5.748, 8.396], [6.566, 8.013, 1.383], [6.206, 2.261, 8.853], [10.61, 1.582, 10.371], [0.073, 5.182, 3.124], [8.354, 6.171, 2.433], [1.147, 0.329, 5.878], [8.815, 7.652, 9.648], [3.619, 1.888, 0.788], [5.174, 5.491, 1.89], [10.807, 7.593, 2.227], [0.678, 4.991, 8.463], [6.059, 10.334, 10.757]], "Sn": [[9.682, 1.133, 8.482], [1.532, 9.475, 9.236], [10.624, 6.68, 9.336], [10.016, 4.157, 7.307], [9.965, 3.61, 10.757], [3.274, 0.111, 1.849], [2.008, 1.67, 7.112], [4.17, 9.682, 6.554], [4.331, 5.727, 6.42], [8.344, 7.232, 0.715], [1.538, 4.093, 4.229], [5.303, 5.776, 9.917], [7.038, 4.766, 1.845], [10.207, 8.877, 6.704], [6.794, 0.42, 9.057], [2.4, 7.706, 4.747], [7.715, 2.138, 2.73], [4.159, 3.612, 1.843], [10.794, 0.886, 4.422], [6.648, 3.299, 7.234], [2.383, 4.797, 9.47], [4.69, 9.009, 9.851], [1.942, 1.851, 10.459], [4.36, 2.152, 4.988]]}}, "run_times": ["melt and quench on the learned potential PET-MAD-S 1.6 (with VASP's single points, to correct its pressure), 6 runs (99 to 102 atoms): 2,857 to 7,234 s each on 16 vCPUs (AMD EPYC, Intel Xeon).", "r²SCAN+rVV10 relaxation in VASP, 6 runs (99 to 102 atoms): 563 to 5,331 s each on 16 vCPUs (AMD EPYC, Intel Xeon).", "r²SCAN response to a field in VASP, 4 runs (99 to 102 atoms): 1,183 to 2,423 s each on 16 vCPUs (AMD EPYC, Intel Xeon).", "r²SCAN+rVV10 force constants in VASP, 4 runs (99 to 102 atoms): 700 to 2,508 s each on 16 vCPUs (AMD EPYC, Intel Xeon).", "r²SCAN+rVV10 elastic constants in VASP, 6 runs (99 to 102 atoms): 1,334 to 2,475 s each on 16 vCPUs (AMD EPYC).", "HSE06 levels in VASP, 4 runs (99 to 102 atoms): 247 to 404 s each on 16 vCPUs (AMD EPYC, Intel Xeon).", "r²SCAN optical spectrum in VASP, 4 runs (99 to 102 atoms): 1,859 to 2,560 s each on 16 vCPUs (AMD EPYC, Intel Xeon)."]}